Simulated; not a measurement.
{"formula": "Ba2UN3", "space_group": "Cmme", "property": "relaxed structure and formation energy", "method": {"name": "r²SCAN", "program": "dft", "known_error": "On compounds of Pa to Cm in our tests, with or without rVV10, it missed over 50 measured formation enthalpies by 0.07 to 0.08 eV per atom and 147 volumes by 2.2% on average. Its competing phases and elements may have used any of our builds. Put on one zero, their energies agreed within 0.13 meV per atom in nine of ten, but about one magnetic run in fifty ended in another state."}, "notes": ["A learned potential took the relaxation's first steps, and DFT finished it. No distortion of lower symmetry was looked for, except any that an order of spins or orbitals brings, so the crystal may be unstable against one.", "The values with spin–orbit coupling rest on a further run, with no atom moved and the spins started along c. All the others leave it out. With Pa to Cm we haven't tested the coupling's effect on the formation energy against measurement, and it can differ much between functionals and between programs.", "The hull is built from a list of measured and predicted phases of these elements, in the same method. Most of those were relaxed by a learned potential and then loosely by DFT, which in a few left the potential's cell as it was.", "In our tests the cohesive energies of Th to Cm missed by up to 1 eV per atom.", "A label such as N1 counts that element's sites, in the structure's order.", "The formation energy is relative to bcc Ba, α-U and N₂ molecules.", "Our list of phases has no other structure of this formula, so none was compared.", "A partly filled 5f shell has several states in r²SCAN, and a calculation can end in one that is up to 0.1 eV per atom above the lowest, with another gap and another ranking of the magnetic orders. In our tests against measurement, r²SCAN bound U₂N₃ too strongly, by 0.12 to 0.15 eV per atom, though it had UN's formation energy right.", "The moments on uranium are the spins alone, without the orbital moment, which opposes the spin and is usually as large or larger. The real moments on uranium, and their order, may be quite different, or they may vanish.", "Uranium has no stable isotope, so this crystal is radioactive.", "Its gap is called direct or indirect in the zone of the magnetic cell, which is twice as large as the crystal's primitive cell and folds its bands. r²SCAN puts the filled 5f levels of uranium too high and the empty ones too low, so the real gap may be much wider than r²SCAN's.", "Its two gaps alone don't show whether spin–orbit coupling has inverted the bands.", "With spin–orbit coupling a gap in r²SCAN is usually too narrow, unless the bands are inverted, so it needn't be nearer the real one than the gap without.", "r²SCAN can choose the wrong magnetic order, or give one to a crystal that really has none."], "values": {"formation_energy_eV_per_atom": -1.177, "energy_above_hull_meV_per_atom": 37, "cohesive_energy_eV_per_atom": 5.16, "band_gap_eV": 0.23, "gap_is_direct": true, "least_direct_gap_eV": 0.23, "density_g_per_cm3": 7.21, "volume_Å3_per_atom": 21.3, "magnetic_order": "antiferromagnetic", "kind_of_order_is_decided_in_this_method": true, "net_moment_μB_per_formula_unit": 0.0, "formation_energy_with_spin_orbit_eV_per_atom": -1.204, "band_gap_with_spin_orbit_eV": 0.12, "dimensions_of_bonding": 3, "is_polar": false, "nearest_neighbours_Å": {"U–N": 1.97, "Ba–N": 2.8}, "neighbours": {"Ba": "7 N at 2.80 to 3.09 Å", "U": "4 N (2 at 1.97 and 2 at 2.16 Å) [UN₄, with angles of 91, 92 and 173°]", "N1": "2 U at 2.16 Å (180° apart) and 4 Ba at 2.97 Å", "N2": "1 U at 1.97 Å and 5 Ba at 2.80 to 3.09 Å"}, "shortest_distances_of_other_pairs_Å": {"Ba–U": 3.61, "Ba–Ba": 3.95}, "lowest_mixture_of_other_formulas": [{"formula": "Ba4UN4", "space_group": "C2/m", "share_of_atoms": 0.429, "formation_energy_eV_per_atom": -1.039, "structure_is_from": "Alexandria"}, {"formula": "Ba3U4N9", "space_group": "R-3m", "share_of_atoms": 0.381, "formation_energy_eV_per_atom": -1.466, "structure_is_from": "Alexandria"}, {"formula": "Ba3UN4", "space_group": "Pmn2_1", "share_of_atoms": 0.191, "formation_energy_eV_per_atom": -1.103, "structure_is_by_analogy": true}], "energy_above_that_mixture_meV_per_atom": 37}, "structure": {"cell": {"a": 6.174, "b": 13.693, "c": 6.047}, "sites": [["Ba", "8m", 0, 0.0981, 0.2392], ["U", "4g", 0, 0.25, 0.7507], ["N", "4e", 0.25, 0.25, 0], ["N", "8m", 0, 0.1061, 0.7305]], "relaxed_in": "r²SCAN", "before_relaxation": {"source": "a calculated one from the Alexandria database", "space_group": "Cmme", "cell": {"a": 6.211, "b": 13.86, "c": 6.112}, "sites": [["Ba", "8m", 0, 0.0979, 0.2405], ["U", "4g", 0, 0.25, 0.754], ["N", "4e", 0.25, 0.25, 0], ["N", "8m", 0, 0.1065, 0.7306]]}}, "notes_on_the_results": {"notes": ["Through its 7 N, Ba shares faces with 2 Ba and 1 U, edges with 7 Ba and 2 U, and corners with 6 Ba and 2 U. Through its 4 N, U shares faces with 2 Ba, edges with 4 Ba, and corners with 4 Ba and 2 U (U–N–U 180°).", "The relaxed crystal is itself among the listed phases, one from Alexandria."]}, "run_times": {"relaxation_and_ground_state": ["The learned potential PET-OMat, first guess at the structure, which DFT may not use (12 atoms): 13 s on 4 vCPUs (AMD EPYC).", "r²SCAN single point, 19 runs: from 11 s (12 atoms, 36 k-points, spin-polarised) to 2.0 min (24 atoms, 72 k-points, spin-polarised, light settings) on 4 vCPUs, summing to 11 min.", "r²SCAN single point (48 atoms, 64 k-points, spin-polarised, light settings): 6 s on one H100 GPU.", "r²SCAN relaxation (12 atoms, 96 k-points, spin-polarised, 8 steps): 5.0 min on 4 vCPUs (Intel Xeon).", "r²SCAN single point with band energies (24 atoms, 72 k-points, bands at 88 k-points, spin-polarised): 69 s on 16 vCPUs (Intel Xeon).", "r²SCAN single point with band energies, 3 runs (24 atoms, spin-polarised): from 53 s to 3.4 min (both of those: 72 k-points, bands at 13 k-points) on 4 vCPUs, summing to 5.2 min.", "r²SCAN+SOC single point with band energies (24 atoms, 24 k-points, bands at 11 k-points): 2.9 min on 4 vCPUs (Intel Xeon).", "r²SCAN+SOC single point with band energies (24 atoms, 24 k-points, with a search for the band edges over many further k-points): 30 s on 16 vCPUs (AMD EPYC 9R45).", "Together these used 2.1 vCPU-hours and 6 s of an H100."]}}